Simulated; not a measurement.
{"formula": "SrWO4", "space_group": "I4_1/a", "property": "barrier to an ion's migration", "of": {"ion": "Sr", "charge": 2, "mechanism": "interstitial", "path": "the easiest"}, "method": {"name": "HSE06 in a supercell, on paths from nudged elastic bands in the learned potential PET-MAD", "program": "The DFT code, with UPET 0.3.1 and ASE 3.30 for the paths", "known_error": "In our tests on 21 barriers of charged defects in insulators, nearly all of them vacancies, HSE06 missed the measured one by 0.16 eV on average and was too low in 17, where r²SCAN missed by 0.13 eV."}, "notes": ["The barrier is the least energy, above the lowest form of one isolated interstitial, at which the hops that were found join into an endless path. The energy to make the interstitial, its binding to other defects, and zero-point motion are left out.", "The potential's own values and the hops' lengths come from structures that the learned potential PET-MAD relaxed and DFT didn't. The potential was trained on r²SCAN, and has no notion of charge.", "HSE06 samples the supercell's whole zone with one special k-point.", "Within one search, any second potential only recalculates the energies, with no atom moved, and its figures aren't given here.", "Fixed settings of the search for hops, unless a run says otherwise: BFGS relaxes the defect's forms to 0.015 eV/Å or for 150 steps, whichever comes first. A band starts with 5 to 9 images between its ends, and has springs of 1 eV/Å² and the improved tangent. FIRE moves it to 0.3 eV/Å or for 25 steps, and then, with its top image climbing and looser limits for the others, to 0.04 eV/Å or for 80 steps. A band that passes a resting place is split there. A top image that hasn't settled is then moved on its own, by BFGS. A hop is given up if its ends relax to other places, if over 0.12 eV/Å is left on its top image, or if an atom jumps over 2.2 Å between images. In a larger cell BFGS relaxes each form and saddle to 0.01 eV/Å or for 110 steps, with a saddle kept from moving along its band. Any band still running 120 minutes into the search is stopped, and so is any relaxation at 180 minutes.", "Fixed settings of DFT's correction of a hop: it takes up to 10 quasi-Newton steps, which start from the potential's force constants and move no atom over 0.2 Å. They end once the next is predicted to change the energy by under 0.02 eV, or 0.06 after the last that is allowed, and that change is added. A saddle whose first forces reach 0.15 eV/Å (rms) is also tested by a step off it, if any step is left. HSE06 takes its own such steps after the semilocal functional's, from that one's geometry and force constants wherever it has settled the cell.", "The values leave out spin–orbit coupling.", "The remaining notes are on the crystal's structure and ground state.", "In a wide-gap oxide of Ti, V, Nb, Ta, Mo or W, the gap in r²SCAN is typically 0 to 15% below the measured edge of absorption, by our tests."], "caution": "Some of these results are doubtful; see the notes after them.", "values": {"barrier_eV": 0.43, "path_crosses_the_crystal": "along a, or along a like direction in a separate row", "hops_calculated_in_DFT": [{"between": "two like interstitial sites", "atoms_move_by_Å": [2.72, 2.71], "saddle_above_the_lowest_form_eV": 0.43}], "neighbours_of_the_ion_that_moves_farthest": {"at_the_limiting_saddle": "5 O at 2.32 to 2.45 Å and 3 W at 3.12 to 3.42 Å", "nearest_other_atom_there": "Sr at 3.04 Å", "nearest_O_there_had_they_not_moved": "1.85 to 2.58 Å", "nearest_O_when_it_is_on_its_lattice_site": "8 at 2.58 to 2.62 Å"}, "by_the_learned_potential_alone": {"barrier_without_size_correction_eV": null, "energies_along_the_limiting_hop_without_size_correction_eV": [0.0, 0.19, 0.33, 0.41, 0.36, 0.27, 0.0], "limiting_hop_bows_by_Å": 0.0}}, "structure": {"origin_choice": 2, "cell": {"a": 5.431, "c": 11.93}, "sites": [["Sr", "4a", 0, 0.25, 0.125], ["W", "4b", 0, 0.25, 0.625], ["O", "16f", 0.1411, 0.015, 0.7076]], "relaxed_in": "r²SCAN", "starting_structure": "a calculated one from the Materials Project"}, "ground_state": {"method": "r²SCAN", "program": "dft", "energy_above_hull_meV_per_atom": 0, "magnetic_order": "none"}, "notes_on_the_results": {"notes": ["The supercell has 96 atoms and repeats every 10.9 Å, with the crystal's lattice held. The interstitial is made by adding Sr²⁺, against a uniform background charge, so no polaron goes with it. The lattice is r²SCAN's, and HSE06's own could give another barrier. The potential has no notion of charge, so its own energies may be those of another charge.", "As the potential relaxes it in this supercell, without DFT, the interstitial is at (0.50, 0.25, 0.12), with 6 O at 2.32 to 2.47 Å, 2 more O at 3.04 Å and 3 W at 3.13 to 3.18 Å.", "The barrier isn't corrected for the strain between the defect and its periodic copies, which is often worth 0.1 eV. The potential's correction, from a cell of 192 atoms (14.2 Å), wasn't applied, since its energies, on structures that it relaxed and DFT didn't, shift there against each other by up to 1.32 eV, which is more than strain would explain, so the cell's size may matter more than usual. By a sum over point charges, the charge's interaction with its copies makes the barrier too high by about 0.6 eV divided by the static permittivity, which wasn't calculated.", "For comparison, r²SCAN by the DFT code puts the limiting saddle 0.45 eV above the same form of the interstitial, in the same supercell, where HSE06 has 0.43.", "On the interstitial as r²SCAN had relaxed it, HSE06 found forces of 0.36 eV/Å (rms), and took 1 step, which moved atoms by up to 0.04 Å. On the saddle as r²SCAN had relaxed it, HSE06 found forces of 0.36 eV/Å (rms), and took 1 step, which moved atoms by up to 0.04 Å.", "HSE06's barrier was sought only for the easiest path. In the semilocal functional, the easiest path takes 0.45 eV, and joining hops into one network in all three directions takes 1.47 eV, by a calculation that rests partly on structures which only the potential relaxed. As the potential relaxes it, the path of the 1.47 eV hop bows 2.3 Å, so there may be other ways between its ends, which weren't followed.", "The potential's own barrier has no value, since the top of a hop that may decide the barrier changes from 1.42 to 0.10 eV between supercells of 96 and 192 atoms. Taken as they stand, its energies give 0.41 eV in this supercell.", "The search follows a limited number of forms and hops, and can miss a lower path. Of 16 candidate hops, 14 were followed to a saddle, and 4 of those proved to be several hops in a row."]}, "run_times": {"this_property": ["HSE06 single point, 6 runs: from 8 s (12 atoms, 16 k-points) to 1.8 min (97 atoms, 1 k-point, charged cell) on 16 vCPUs (AMD EPYC), summing to 7.5 min.", "r²SCAN single point, 5 runs: from 4 s (12 atoms, 16 k-points) to 40 s (97 atoms, 1 k-point, charged cell) on 4 vCPUs (AMD EPYC), summing to 2.4 min.", "The learned potential PET-MAD, relaxations and nudged elastic bands for an interstitial's hops (97 atoms, at least 14 paths, minima and saddles relaxed again with 193 atoms): 1.7 h on 16 vCPUs (Intel Xeon).", "The learned potential PET-MAD, finite-difference Hessian to precondition DFT's steps, 2 runs (97 atoms): 1.7 to 1.8 min each on 4 vCPUs (Intel Xeon).", "Together these used 30 vCPU-hours."]}}